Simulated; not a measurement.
{"series": "Guests put into the same voids of amorphous Ni₅₀Ta₅₀, in which only the guest changes", "guest": "Bi", "host": "amorphous Ni₅₀Ta₅₀", "what": "One extra Bi atom, put in turn into each cell's roomiest void and the roomiest that lies 4.5 Å or more from that, and the lowest way that was found out of the place in which it comes to rest. That can be the site of a host atom, which it has pushed away. These are single hops, often uphill or with neighbours moving too, and not a path across the film.", "method": "Plane-wave PAW DFT in our DFT code, in neutral cells at the host's own lattice, with a Gaussian smearing of 0.1 eV and no vibrational terms. r²SCAN relaxed the atoms to about 0.025 eV/Å, and ran climbing-image elastic bands to 0.06, at the one k-point (¼, ¼, ¼) and without the program's default test that a top has only one unstable direction. Its energies are single points with a search for lower electronic states, on a shifted 2×2×2 mesh, with a smooth cutoff centred on 510 eV, and are extrapolated to no smearing. PBEsol and RPBE have the same structures, scaled to the host's volume in that functional, with no relaxation or search of their own, so a very low barrier can come out negative. They start from r²SCAN's state, or for a foreign guest from V to Ni afresh, with a moment on it.", "search": "The learned potential PET-MAD-S 1.6 let the guest fall, up to six times, to any lower state that it found within 2 Å or behind a barrier under 0.3 eV. It then pulled it in up to 16 directions until it rested in a well 2 Å or more away, and relaxed up to six of those paths. r²SCAN ran up to four of the lowest. From r²SCAN's start, another learned potential then made bands to up to 32 points around the guest, and r²SCAN ran up to three of the lowest. Where r²SCAN met a lower start, both searches proposed again from there, for up to six rounds in all. r²SCAN's lowest band from the last start that moves the guest 1.8 Å or more is given, with any that ends in a well preferred.", "definitions": "The solution energy is the cell's with the guest, less the host's and that of an atom of the guest's element. Where the host relaxed to a lower state once the guest was taken out, that state is the reference (host_settled_by_eV). The barrier is the path's top over its start, and the top over the element is the sum of those two. Any settling of the glass along the path counts in its top and end. An element's reference is its crystal, relaxed in each functional: rhombohedral Bi. A rate is (kT/h) exp(−barrier/kT), with that prefactor assumed, for a guest that is already at the start. It ignores the hop back, and so is no rate of diffusion. Neighbours lie within 0.45 Å of the sum of the two covalent radii. Charges and volumes are Bader's, and are null where the program warned of unstable basins at or beside the guest, and for Be, whose charges proved erratic. Moments are Hirshfeld's, and in a host that is otherwise no magnet a small one on the cell alone may be an artefact. atoms_near lists those within 3.6 Å of the guest, by their x, y and z from it in Å. band is at the one k-point, and gives each image's distance of the guest from its start in Å, and its energy in eV. Of the other bands, an unfinished one was usually stopped as too high, so its top is no saddle, and one to no well ends under 0.05 eV below its top. band's_warnings are the program's own codes. estimated_change_at_a_relaxed_volume_eV comes from the pressures and the bulk modulus, and isn't included in any value.", "lab_check": "This missed its check. In 16 scored cases in glasses of metals alone, the main method's mean barrier was on average 48% from the measured activation energy of diffusion (Hahn et al., 1987; Dörner and Mehrer, 1991; Sharma et al., 1994; Faupel et al., 2003; Rigoni et al., 2024), and too low in all, where our mark was 20%. So these single hops' barriers and rates shouldn't be taken for those of long-range diffusion. Changes between guests in one glass were off by a mean of 0.18 eV, or 65% of their measured size, and 8 of the 8 over 0.3 eV had the right sign. Ag's mean barrier in CuZr was 32% over a doubtful measurement that we had set aside beforehand. No solution energy was checked.", "known_errors": "Sites differ, so in nitrides and carbides a case's mean solution energy has a standard error of about 0.24 eV (34% of its typical size), and its mean barrier one of 0.23 eV (18%). In other hosts those are 0.16 eV (26%) and 0.18 eV (16%). A missed path leaves a barrier too high, and a missed site leaves a solution energy too high and usually its barrier too low. A settling of the glass that no run exposed counts as binding, and leaves a solution energy too low. The later rounds of the search lowered the first round's top by over 0.1 eV in 161 of 791 voids. In 5% of hops the motion across the top is chiefly the host's, so the barrier of the guest's own step may differ. In 15 cases, a search twice as hard from another seed moved 90 solution energies by a mean of 0.24 eV (31% of their mean size): 22 down and 14 up by over 0.1 eV, and at worst by 2.0. It moved 88 barriers by a mean of 0.29 eV (22% of their mean size): 22 down and 24 up by over 0.1 eV, and at worst by 2.5. It moved those 15 cases' mean barriers by a mean of 0.16 eV (12% of their mean size). Going from the one k-point to the mesh moved 1309 barriers of voids and vacancies by a mean of 0.05 eV (5% of their mean size), and a 3×3×3 mesh then moved 16 voids' barriers by a mean of 0.02 eV (1% of their mean size). VASP's r²SCAN, on the same structures, differed from 23 barriers by a mean of 0.005 eV (0.5% of their mean size). The test of a top's order left 13 voids' barriers unchanged, 12 of them in metallic glasses. Three more, in trial cells of nitrides, gave no comparison, as the repeat found a lower start. No larger cell was tried.", "the_host": {"cells": "3 periodic cells with no surface, chosen from four or five for a low energy and no strong Bragg peak, though so small a cell can be partly ordered or demixed. Learned potentials quenched them from the melt (NEP89, under 1 GPa, at about 2 and 8 K/ps). The learned PET-MAD-S 1.6 annealed each briefly and kept whichever of 450 or more local disturbances, swaps of unlike atoms among them, lowered it, and r²SCAN relaxed it to about zero stress. Such a glass can still settle further, and a deposited film can be more porous, less pure or crystalline.", "atoms_in_a_cell": {"Ni": 50, "Ta": 50}, "in_r²SCAN_without_spin": {"density_g_cm3": 13.91, "one_cell's_rough_bulk_modulus_GPa": 230, "states_at_the_Fermi_level_per_eV_and_atom": 0.83, "mean_Bader_charges_e": {"Ni": -0.81, "Ta": 0.81}}}, "over_the_voids": {"solution_energy_eV": {"count": 6, "mean": {"r²SCAN": 2.53, "PBEsol": 2.33, "RPBE": 2.45}, "r²SCAN's_range": [1.64, 3.82], "r²SCAN's_standard_error": 0.32, "methods'_agreement_beyond_0.05_eV": {"on_each_member's_sign": {"agree": 6, "disagree": 0}, "on_each_pair's_order": {"agree": 12, "disagree": 0, "too_close_to_tell": 3}}}, "barrier_eV": {"count": 6, "mean": {"r²SCAN": 1.61, "PBEsol": 1.63, "RPBE": 1.48}, "r²SCAN's_range": [1.06, 2.54], "r²SCAN's_standard_error": 0.25, "methods'_agreement_beyond_0.05_eV": {"on_each_member's_sign": {"agree": 6, "disagree": 0}, "on_each_pair's_order": {"agree": 12, "disagree": 0, "too_close_to_tell": 3}}}, "top_over_the_element_eV": {"count": 6, "mean": {"r²SCAN": 4.13, "PBEsol": 3.96, "RPBE": 3.93}, "r²SCAN's_range": [2.7, 5.22], "r²SCAN's_standard_error": 0.37, "methods'_agreement_beyond_0.05_eV": {"on_each_member's_sign": {"agree": 6, "disagree": 0}, "on_each_pair's_order": {"agree": 14, "disagree": 0, "too_close_to_tell": 1}}}}, "voids": [{"cell": 1, "took_the_site_of_a_host_atom": "Ni", "solution_energy_eV": {"PBEsol": 2.29, "RPBE": 2.48}, "barrier_eV": {"PBEsol": 1.46, "RPBE": 1.35}, "top_over_the_element_eV": {"PBEsol": 3.74, "RPBE": 3.83}, "end_over_start_eV": {"PBEsol": 0.35}, "log10_of_the_hop's_rate_per_s": {"100 °C": {"r²SCAN": -7.3, "PBEsol": -6.8, "RPBE": -5.3, "spread": 2.0}, "400 °C": {"r²SCAN": 2.0, "PBEsol": 2.2, "RPBE": 3.1, "spread": 1.1}}, "in_r²SCAN": {"start's_distance_from_the_void_Å": 1.6, "at_the_start": {"neighbours": {"Ni": {"count": 2, "shortest_Å": 2.67, "mean_Å": 2.78}, "Ta": {"count": 10, "shortest_Å": 2.8, "mean_Å": 3.04}}, "charge_e": -0.62, "volume_Å³": 22.4, "moment_μB": 0.0, "atoms_near": "Ni 2.00 -1.05 -1.41; Ta -0.16 -0.31 -2.78; Ta 0.79 -0.75 2.58; Ta 0.38 2.38 1.58; Ni -1.98 -1.63 -1.34; Ta -1.68 -2.12 1.09; Ta 2.73 1.03 0.67; Ta -2.66 0.93 -1.12; Ta 0.06 2.53 -1.73; Ta 0.15 -2.95 -1.26; Ta -2.42 0.98 1.91; Ni 2.26 1.29 -1.97; Ni -1.63 2.83 0.23; Ta 2.53 -2.22 0.85"}, "host_atoms_displaced_over_1_Å_at_the_start": {"Ni": 2, "Ta": 1}, "rise_in_the_cell's_pressure_on_insertion_GPa": 3.9, "estimated_change_at_a_relaxed_volume_eV": {"solution_energy": -0.3, "barrier": -0.07}, "at_the_top": {"neighbours": {"Ni": {"count": 3, "shortest_Å": 2.44, "mean_Å": 2.5}, "Ta": {"count": 8, "shortest_Å": 2.74, "mean_Å": 2.98}}, "charge_e": -0.52, "volume_Å³": 21.1, "moment_μB": 0.0, "atoms_near": "Ni 2.39 -0.48 -0.18; Ni -1.12 -1.92 -1.14; Ni -0.59 2.48 0.22; Ta -1.48 0.66 2.22; Ta 1.10 -0.74 -2.55; Ta -0.76 -2.55 1.18; Ta 1.69 1.86 1.48; Ta -2.57 0.27 -1.44; Ta 1.20 2.09 -1.71; Ta 1.82 -1.08 2.28; Ta 1.38 -2.95 -0.96; Ni -3.05 -1.61 0.38"}, "moving_most_across_the_top": "Ni, 2.4 Å from the guest", "at_the_end": {"neighbours": {"Ni": {"count": 6, "shortest_Å": 2.5, "mean_Å": 2.8}, "Ta": {"count": 7, "shortest_Å": 2.86, "mean_Å": 2.97}}, "charge_e": -0.42, "volume_Å³": 20.9, "moment_μB": 0.0}, "jump_Å": 2.19, "neighbours_left_behind": 4, "other_atoms_that_moved_over_1_Å": ["Ni 2.4", "Ni 2.3", "Ta 2.1", "Ni 1.8", "Ta 1.1"], "band": [[0.0, 0.0], [0.4, 1.04], [1.1, 1.53], [1.7, 1.2], [1.9, 0.96], [2.0, 0.79], [2.2, 0.24]], "other_bands'_tops_eV": ["1.92 (unfinished)", "2.70 (unfinished)"], "moved_with_spin": false, "rise_in_the_cell's_pressure_from_start_to_top_GPa": 0.44}}, {"cell": 1, "took_the_site_of_a_host_atom": "Ta", "solution_energy_eV": {"r²SCAN": 2.77, "PBEsol": 2.52, "RPBE": 2.69}, "barrier_eV": {"r²SCAN": 1.1, "PBEsol": 1.11, "RPBE": 1.0}, "top_over_the_element_eV": {"r²SCAN": 3.87, "PBEsol": 3.63, "RPBE": 3.69}, "end_over_start_eV": {"r²SCAN": 0.37, "PBEsol": 0.3, "RPBE": 0.32}, "log10_of_the_hop's_rate_per_s": {"100 °C": {"r²SCAN": -2.0, "PBEsol": -2.2, "RPBE": -0.6, "spread": 1.6}, "400 °C": {"r²SCAN": 4.9, "PBEsol": 4.8, "RPBE": 5.7, "spread": 0.9}}, "in_r²SCAN": {"start's_distance_from_the_void_Å": 2.3, "at_the_start": {"neighbours": {"Ni": {"count": 4, "shortest_Å": 2.59, "mean_Å": 2.76}, "Ta": {"count": 7, "shortest_Å": 2.8, "mean_Å": 2.97}}, "charge_e": -0.46, "volume_Å³": 21.8, "moment_μB": 0.0, "atoms_near": "Ni -1.76 0.29 -1.88; Ni 1.86 -0.68 1.78; Ta 0.05 -2.72 0.64; Ta -0.95 2.63 -0.22; Ta 1.96 -0.89 -1.80; Ni 1.33 1.73 -1.79; Ta -0.93 0.78 2.64; Ni -2.27 -1.88 -0.19; Ta 1.45 2.13 1.65; Ta -3.03 0.49 0.38; Ni 0.12 -0.19 -3.23; Ta 3.18 0.78 0.04; Ni 0.21 -1.46 3.18"}, "host_atoms_displaced_over_1_Å_at_the_start": {"Ni": 1, "Ta": 2}, "rise_in_the_cell's_pressure_on_insertion_GPa": 3.93, "estimated_change_at_a_relaxed_volume_eV": {"solution_energy": -0.3, "barrier": -0.06}, "at_the_top": {"neighbours": {"Ni": {"count": 4, "shortest_Å": 2.48, "mean_Å": 2.67}, "Ta": {"count": 6, "shortest_Å": 2.67, "mean_Å": 2.81}}, "charge_e": -0.57, "volume_Å³": 20.6, "moment_μB": 0.0, "atoms_near": "Ni 1.63 -0.71 1.72; Ni -2.54 -0.39 0.45; Ni -1.15 -0.97 -2.15; Ta 0.02 2.47 1.00; Ta 1.46 -1.88 -1.24; Ta -0.56 -2.21 1.62; Ta -1.98 1.36 -1.46; Ta 1.48 0.87 -2.33; Ni 2.96 0.14 -0.07; Ta -1.43 0.45 2.62; Ni -0.95 -2.97 -0.84; Ni 2.31 1.63 2.06; Ni -2.68 2.13 1.01"}, "moving_most_across_the_top": "the guest", "at_the_end": {"neighbours": {"Ni": {"count": 5, "shortest_Å": 2.48, "mean_Å": 2.69}, "Ta": {"count": 7, "shortest_Å": 2.7, "mean_Å": 3.06}}, "charge_e": -0.33, "volume_Å³": 20.8, "moment_μB": 0.0}, "jump_Å": 2.67, "neighbours_left_behind": 5, "other_atoms_that_moved_over_1_Å": ["Ta 2.2", "Ni 1.9", "Ta 1.6", "Ni 1.2"], "band": [[0.0, 0.0], [0.3, 0.27], [0.9, 0.77], [1.8, 0.42], [2.3], [2.7, 0.89], [3.0, 0.62], [3.3, 0.22], [3.1, 0.79], [2.9, 0.87], [2.7, 0.36]], "band's_warnings": ["neb_end_point"], "other_bands'_tops_eV": ["1.25", "1.28", "1.71 (unfinished)", "3.63 (unfinished)"], "moved_with_spin": false, "rise_in_the_cell's_pressure_from_start_to_top_GPa": 0.34}}, {"cell": 2, "took_the_site_of_a_host_atom": "Ta", "solution_energy_eV": {"r²SCAN": 1.76, "PBEsol": 1.52, "RPBE": 1.76}, "barrier_eV": {"r²SCAN": 2.21, "PBEsol": 2.43, "RPBE": 2.14}, "top_over_the_element_eV": {"r²SCAN": 3.97, "PBEsol": 3.95, "RPBE": 3.89}, "end_over_start_eV": {"r²SCAN": 1.03, "PBEsol": 1.14, "RPBE": 0.92}, "log10_of_the_hop's_rate_per_s": {"100 °C": {"r²SCAN": -16.9, "PBEsol": -19.9, "RPBE": -16.0, "spread": 3.9}, "400 °C": {"r²SCAN": -3.4, "PBEsol": -5.0, "RPBE": -2.9, "spread": 2.1}}, "in_r²SCAN": {"start's_distance_from_the_void_Å": 1.6, "at_the_start": {"neighbours": {"Ni": {"count": 3, "shortest_Å": 2.62, "mean_Å": 2.9}, "Ta": {"count": 8, "shortest_Å": 2.8, "mean_Å": 2.96}}, "charge_e": -0.61, "volume_Å³": 22.7, "moment_μB": 0.0}, "host_atoms_displaced_over_1_Å_at_the_start": {"Ni": 2, "Ta": 2}, "rise_in_the_cell's_pressure_on_insertion_GPa": 3.72, "estimated_change_at_a_relaxed_volume_eV": {"solution_energy": -0.27, "barrier": -0.26}, "at_the_top": {"neighbours": {"Ni": {"count": 7, "shortest_Å": 2.51, "mean_Å": 2.66}, "Ta": {"count": 6, "shortest_Å": 2.83, "mean_Å": 3.21}}, "charge_e": -0.05, "volume_Å³": 20.5, "moment_μB": 0.0}, "moving_most_across_the_top": "Ni, 2.5 Å from the guest", "at_the_end": {"neighbours": {"Ni": {"count": 7, "shortest_Å": 2.48, "mean_Å": 2.67}, "Ta": {"count": 5, "shortest_Å": 2.73, "mean_Å": 3.02}}, "charge_e": -0.25, "volume_Å³": 20.2, "moment_μB": 0.0}, "jump_Å": 2.82, "neighbours_left_behind": 7, "other_atoms_that_moved_over_1_Å": ["Ni 3.1", "Ta 1.8", "Ni 1.3", "Ni 1.3", "Ta 1.1", "Ta 1.1"], "band": [[0.0, 0.0], [0.3, 0.03], [0.5, 0.57], [0.7, 0.78], [0.8, 1.45], [0.9, 1.71], [2.0, 2.08], [2.4, 2.21], [2.6, 1.79], [2.7, 1.2], [2.8, 1.03]], "other_bands'_tops_eV": ["2.31", "3.12 (unfinished)", "3.53 (unfinished)", "4.36 (unfinished)"], "moved_with_spin": false, "rise_in_the_cell's_pressure_from_start_to_top_GPa": 1.51}}, {"cell": 2, "took_the_site_of_a_host_atom": "Ni", "solution_energy_eV": {"r²SCAN": 1.64, "PBEsol": 1.48, "RPBE": 1.76}, "barrier_eV": {"r²SCAN": 1.06, "PBEsol": 1.1, "RPBE": 1.0}, "top_over_the_element_eV": {"r²SCAN": 2.7, "PBEsol": 2.58, "RPBE": 2.76}, "end_over_start_eV": {"r²SCAN": 0.49, "PBEsol": 0.58, "RPBE": 0.45}, "log10_of_the_hop's_rate_per_s": {"100 °C": {"r²SCAN": -1.4, "PBEsol": -1.9, "RPBE": -0.6, "spread": 1.3}, "400 °C": {"r²SCAN": 5.2, "PBEsol": 4.9, "RPBE": 5.6, "spread": 0.7}}, "in_r²SCAN": {"start's_distance_from_the_void_Å": 1.9, "at_the_start": {"neighbours": {"Ni": {"count": 4, "shortest_Å": 2.42, "mean_Å": 2.61}, "Ta": {"count": 9, "shortest_Å": 2.92, "mean_Å": 3.13}}, "charge_e": -0.48, "volume_Å³": 21.9, "moment_μB": 0.0, "atoms_near": "Ni -1.43 1.19 -1.55; Ni 1.52 -0.48 1.98; Ni 0.92 1.92 1.58; Ni -0.54 2.78 -0.20; Ta 2.87 -0.54 -0.20; Ta 0.80 -2.60 -1.10; Ta -1.02 0.55 2.69; Ta 0.97 0.80 -2.72; Ta -0.54 -2.30 1.91; Ta -2.75 -1.03 0.83; Ta -1.46 -1.30 -2.44; Ta 1.97 2.87 -0.65; Ta -3.07 1.84 0.30"}, "host_atoms_displaced_over_1_Å_at_the_start": {"Ni": 2, "Ta": 1}, "rise_in_the_cell's_pressure_on_insertion_GPa": 3.71, "estimated_change_at_a_relaxed_volume_eV": {"solution_energy": -0.27, "barrier": -0.07}, "at_the_top": {"neighbours": {"Ni": {"count": 3, "shortest_Å": 2.51, "mean_Å": 2.55}, "Ta": {"count": 8, "shortest_Å": 2.88, "mean_Å": 3.05}}, "charge_e": -0.44, "volume_Å³": 22.1, "moment_μB": 0.0}, "moving_most_across_the_top": "Ni, 2.5 Å from the guest", "at_the_end": {"neighbours": {"Ni": {"count": 5, "shortest_Å": 2.39, "mean_Å": 2.49}, "Ta": {"count": 5, "shortest_Å": 2.78, "mean_Å": 3.01}}, "charge_e": -0.3, "volume_Å³": 20.1, "moment_μB": 0.0}, "jump_Å": 2.14, "neighbours_left_behind": 7, "other_atoms_that_moved_over_1_Å": ["Ni 3.0", "Ni 2.7", "Ni 2.7", "Ni 2.4"], "band": [[0.0, 0.0], [0.1, 0.14], [0.2, 0.54], [0.3, 1.06], [0.5, 0.5], [0.6, 0.16], [1.2, 0.3], [1.6, 0.47], [1.8, 0.61], [2.0, 0.65], [2.1, 0.51]], "band's_warnings": ["neb_end_point"], "other_bands'_tops_eV": ["1.81 (unfinished)", "1.83 (unfinished)", "1.89 (unfinished)"], "moved_with_spin": false, "rise_in_the_cell's_pressure_from_start_to_top_GPa": 0.46}}, {"cell": 3, "solution_energy_eV": {"r²SCAN": 2.68, "PBEsol": 2.5, "RPBE": 2.48}, "barrier_eV": {"r²SCAN": 2.54, "PBEsol": 2.57, "RPBE": 2.32}, "top_over_the_element_eV": {"r²SCAN": 5.22, "PBEsol": 5.07, "RPBE": 4.8}, "end_over_start_eV": {"r²SCAN": 1.74, "PBEsol": 1.78, "RPBE": 1.67}, "log10_of_the_hop's_rate_per_s": {"100 °C": {"r²SCAN": -21.4, "PBEsol": -21.8, "RPBE": -18.5, "spread": 3.3}, "400 °C": {"r²SCAN": -5.8, "PBEsol": -6.1, "RPBE": -4.2, "spread": 1.9}}, "in_r²SCAN": {"start's_distance_from_the_void_Å": 1.3, "at_the_start": {"neighbours": {"Ni": {"count": 5, "shortest_Å": 2.51, "mean_Å": 2.74}, "Ta": {"count": 6, "shortest_Å": 2.77, "mean_Å": 2.92}}, "charge_e": -0.42, "volume_Å³": 21.1, "moment_μB": 0.0, "atoms_near": "Ni -0.89 -0.74 2.22; Ni -0.10 2.54 -0.03; Ni 2.02 -1.81 -0.16; Ta 2.56 0.50 -0.95; Ta -2.63 -0.98 0.08; Ni -1.83 1.52 1.50; Ta -0.34 -2.83 0.32; Ta -0.64 1.44 -2.45; Ta 1.33 1.32 2.32; Ni -2.07 -0.58 -2.27; Ta 0.29 -1.56 -2.76; Ni 1.55 -1.67 2.22; Ni -2.62 1.62 -0.96"}, "host_atoms_displaced_over_1_Å_at_the_start": {"Ni": 6, "Ta": 4}, "rise_in_the_cell's_pressure_on_insertion_GPa": 4.22, "estimated_change_at_a_relaxed_volume_eV": {"solution_energy": -0.35, "barrier": -0.31}, "at_the_top": {"neighbours": {"Ni": {"count": 5, "shortest_Å": 2.48, "mean_Å": 2.79}, "Ta": {"count": 6, "shortest_Å": 2.76, "mean_Å": 3.09}}, "charge_e": -0.17, "volume_Å³": 22.6, "moment_μB": 0.0, "atoms_near": "Ni 1.20 -2.16 -0.13; Ni -0.48 2.55 0.30; Ta -2.42 1.21 -0.57; Ni 2.78 -0.08 -0.65; Ta 2.17 -0.48 1.82; Ni -0.43 -1.50 -2.48; Ta 2.03 2.21 0.48; Ni 0.34 -2.17 2.14; Ta -1.78 -2.54 -0.57; Ni -1.92 1.80 2.00; Ta -0.73 0.03 3.26; Ta -0.06 0.83 -3.26; Ni 0.95 2.69 -1.86; Ni 0.62 2.08 2.64"}, "moving_most_across_the_top": "the guest", "at_the_end": {"neighbours": {"Ni": {"count": 6, "shortest_Å": 2.57, "mean_Å": 2.73}, "Ta": {"count": 7, "shortest_Å": 2.74, "mean_Å": 3.05}}, "charge_e": -0.32, "volume_Å³": 21.2, "moment_μB": 0.0}, "jump_Å": 3.83, "neighbours_left_behind": 8, "other_atoms_that_moved_over_1_Å": ["Ni 2.3", "Ta 2.2", "Ta 1.4"], "band": [[0.0, 0.0], [0.2, 0.17], [0.5, 0.92], [0.7, 1.84], [1.0, 2.2], [1.3, 2.5], [1.9, 2.53], [2.8, 2.63], [3.4, 2.51], [3.7, 2.21], [3.8, 1.85]], "other_bands'_tops_eV": ["2.82 (unfinished)", "2.93 (unfinished)", "3.45 (unfinished)"], "moved_with_spin": false, "rise_in_the_cell's_pressure_from_start_to_top_GPa": 1.57}}, {"cell": 3, "took_the_site_of_a_host_atom": "Ta", "solution_energy_eV": {"r²SCAN": 3.82, "PBEsol": 3.65, "RPBE": 3.53}, "barrier_eV": {"r²SCAN": 1.24, "PBEsol": 1.14, "RPBE": 1.08}, "top_over_the_element_eV": {"r²SCAN": 5.06, "PBEsol": 4.79, "RPBE": 4.61}, "end_over_start_eV": {"r²SCAN": 0.54, "PBEsol": 0.35, "RPBE": 0.32}, "log10_of_the_hop's_rate_per_s": {"100 °C": {"r²SCAN": -3.9, "PBEsol": -2.5, "RPBE": -1.7, "spread": 2.2}, "400 °C": {"r²SCAN": 3.8, "PBEsol": 4.6, "RPBE": 5.1, "spread": 1.3}}, "in_r²SCAN": {"start's_distance_from_the_void_Å": 2.1, "at_the_start": {"neighbours": {"Ni": {"count": 7, "shortest_Å": 2.46, "mean_Å": 2.57}, "Ta": {"count": 5, "shortest_Å": 2.89, "mean_Å": 3.06}}, "charge_e": -0.09, "volume_Å³": 18.9, "moment_μB": 0.0}, "host_atoms_displaced_over_1_Å_at_the_start": {"Ni": 4, "Ta": 1}, "rise_in_the_cell's_pressure_on_insertion_GPa": 4.34, "estimated_change_at_a_relaxed_volume_eV": {"solution_energy": -0.37, "barrier": -0.06}, "at_the_top": {"neighbours": {"Ni": {"count": 6, "shortest_Å": 2.52, "mean_Å": 2.71}, "Ta": {"count": 7, "shortest_Å": 2.92, "mean_Å": 3.11}}, "charge_e": -0.1, "volume_Å³": 20.6, "moment_μB": 0.0}, "moving_most_across_the_top": "Ni, 2.6 Å from the guest", "at_the_end": {"neighbours": {"Ni": {"count": 8, "shortest_Å": 2.54, "mean_Å": 2.69}, "Ta": {"count": 6, "shortest_Å": 2.89, "mean_Å": 3.16}}, "charge_e": -0.11, "volume_Å³": 19.8, "moment_μB": 0.0}, "jump_Å": 2.34, "neighbours_left_behind": 5, "other_atoms_that_moved_over_1_Å": ["Ni 2.7", "Ni 1.4", "Ni 1.2", "Ta 1.1"], "band": [[0.0, 0.0], [0.1, -0.01], [0.2, 0.24], [0.5, 0.59], [0.9, 1.06], [1.1, 1.31], [1.6, 1.12], [2.0, 1.03], [2.1, 1.0], [2.3, 0.89], [2.3, 0.63]], "other_bands'_tops_eV": ["1.69 (unfinished)", "1.92 (unfinished)", "2.18 (unfinished)", "2.45 (unfinished)"], "proposed_paths_that_gave_no_band": 1, "moved_with_spin": false, "rise_in_the_cell's_pressure_from_start_to_top_GPa": 0.36}}], "run_times": ["a search for paths on the learned potential PET-MAD-S 1.6 (101 atoms): 2,861 s on 16 vCPUs (AMD EPYC).", "r²SCAN relaxations and elastic bands in our DFT code, for a guest in a void, 12 runs (101 atoms): 39 to 153 s each on one H100.", "searches for saddles and their ends with a learned potential, and not DFT, 6 runs (101 atoms): 45 to 169 s each on one shared H100.", "searches for lower electronic states, and single points in r²SCAN, PBEsol and RPBE, in our DFT code, 7 runs (100 to 101 atoms): 60 to 184 s each on one H100.", "r²SCAN relaxation of an element's crystal in our DFT code (2 atoms): 18 s on 8 vCPUs (AMD EPYC).", "PBEsol relaxation of an element's crystal in our DFT code (2 atoms): 12 s on 8 vCPUs (AMD EPYC).", "RPBE relaxation of an element's crystal in our DFT code (2 atoms): 13 s on 8 vCPUs (AMD EPYC).", "searches for lower electronic states, and single points in r²SCAN, PBEsol and RPBE, in our DFT code, 2 runs (100 atoms): 58 to 72 s each on one H200."]}